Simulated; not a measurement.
{"formula": "Ti2NbZn", "space_group": "P4/mmm", "property": "relaxed structure and formation energy", "method": {"name": "r²SCAN", "program": "dft", "known_error": "On alloys and other crystals with few anions or none in our tests, it missed measured formation enthalpies by 0.05 eV per atom and volumes by 1.5% on average. Its competing phases and elements may have used any of our builds. Put on one zero, their energies agreed within 0.13 meV per atom in nine of ten, but about one magnetic run in fifty ended in another state."}, "notes": ["A learned potential took the relaxation's first steps, and DFT finished it. No distortion of lower symmetry was looked for, except any that an order of spins or orbitals brings, so the crystal may be unstable against one.", "The hull is built from a list of measured and predicted phases of these elements, in the same method. Most of those were relaxed by a learned potential and then loosely by DFT, which in a few left the potential's cell as it was.", "In our tests the cohesive energies of 22 transition metals missed by 0.4 eV per atom on average, and a compound carries its elements' errors in proportion.", "The states at the Fermi level are averaged over about 0.1 eV.", "The formation energy is relative to ω-Ti (lower in r²SCAN than its usual form), bcc Nb and hcp Zn.", "Our list of phases has no other structure of this formula, so none was compared.", "r²SCAN can give a metal moments that are too large, or that the real one lacks, and can choose the wrong order."], "values": {"formation_energy_eV_per_atom": -0.11, "energy_above_hull_meV_per_atom": 25, "cohesive_energy_eV_per_atom": 4.43, "band_gap_eV": 0.0, "states_at_fermi_level_per_eV_per_atom": 0.76, "unenhanced_sommerfeld_coefficient_mJ_per_K2_per_mol_of_atoms": 1.79, "density_g_per_cm3": 6.28, "volume_Å3_per_atom": 16.79, "magnetic_order": "antiferromagnetic", "kind_of_order_is_decided_in_this_method": true, "net_moment_μB_per_formula_unit": 0.0, "dimensions_of_bonding": 3, "is_polar": false, "nearest_neighbours_Å": {"Ti–Zn": 2.79, "Ti–Nb": 2.8}, "neighbours": {"Ti": "4 Zn at 2.79 Å, 4 Nb at 2.80 Å and 6 Ti (1 at 3.06, 1 at 3.08 and 4 at 3.31 Å)", "Nb": "8 Ti at 2.80 Å, 2 Zn at 3.07 Å and 4 Nb at 3.31 Å", "Zn": "8 Ti at 2.79 Å and 2 Nb at 3.07 Å"}, "shortest_distances_of_other_pairs_Å": {"Zn–Zn": 3.31}, "lowest_mixture_of_other_formulas": [{"formula": "Ti2Zn", "space_group": "I4/mmm", "share_of_atoms": 0.75, "formation_energy_eV_per_atom": -0.18, "structure_is_from": "the Materials Project"}, {"formula": "Nb", "share_of_atoms": 0.25}], "energy_above_that_mixture_meV_per_atom": 25}, "structure": {"cell": {"a": 3.305, "c": 6.146}, "sites": [["Ti", "2g", 0, 0, 0.2509], ["Nb", "1c", 0.5, 0.5, 0], ["Zn", "1d", 0.5, 0.5, 0.5]], "relaxed_in": "r²SCAN", "before_relaxation": {"source": "a calculated one from the Alexandria database", "space_group": "P4/mmm", "cell": {"a": 3.301, "c": 6.124}, "sites": [["Ti", "2g", 0, 0, 0.2466], ["Nb", "1c", 0.5, 0.5, 0], ["Zn", "1d", 0.5, 0.5, 0.5]]}}, "run_times": {"relaxation_and_ground_state": ["The learned potential PET-MAD, first guess at the structure, which DFT may not use (4 atoms): 14 s on 4 vCPUs (AMD EPYC).", "r²SCAN single point, 13 runs: from 5 s (4 atoms, 486 k-points, light settings) to 34 s (8 atoms, 800 k-points, spin-polarised) on 4 vCPUs (AMD EPYC), summing to 2.2 min.", "r²SCAN relaxation, 4 runs (4 atoms, 512 k-points, spin-polarised, 6 steps): 20 to 23 s each on 4 vCPUs (AMD EPYC), summing to 85 s.", "r²SCAN relaxation, 2 runs: 11 s (4 atoms, 3,150 k-points, 4 steps) and 13 s (8 atoms, 288 k-points, spin-polarised, 5 steps) on 16 vCPUs (AMD EPYC).", "r²SCAN single point with band energies (8 atoms, 800 k-points, bands at 153 k-points, spin-polarised): 17 s on 16 vCPUs (AMD EPYC).", "Together these used 27 vCPU-minutes."]}}